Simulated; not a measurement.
{"material": "amorphous Ta₀.₉Zr₀.₁O₂.₄₅ on GaN", "family": "amorphous insulators on GaN and silicon carbide", "design": {"channel": "GaN", "host": "Ta", "guest": "Zr", "share": 0.1, "nitrogen": 0}, "what": "one periodic stack of amorphous Ta₀.₉Zr₀.₁O₂.₄₅ and GaN(0001), with two interfaces", "formula": "Ga120Ta26Zr3H18N120O80", "method": "Quenched from the melt with the learned potential PET-MAD, and partly relaxed in r²SCAN with the channel's inner planes held. The barriers use this stack's line-up, HSE06 edges for the channel, and dielectric-dependent PBE0 edges for the vibrating glass. The channel is two mirrored halves, whose backs are capped with hydrogen and face each other across a gap.", "check_against_measurements": {"summary": "Barriers for holes were compared with 18 photoemission values from three groups, mostly of simple oxides on GaN. A change of insulator within one group's values was 0.63 eV off, against 1.03 eV for predicting no change, but among the metal oxides alone it was hardly better than predicting no change. Barriers for electrons failed the same check (1.6 eV off, no better than no change), and oxynitrides, the interface's own dipole and the other properties are unchecked.", "properties": {"barrier for holes": {"bar": "missed, with an error in a change of 0.63 eV, where 0.5 was allowed and predicting no change gives 1.03", "least_change_taken_as_resolved": "0.65 eV"}}, "failed": {"barrier for electrons": "an error in a change of 1.63 eV, against a bar of 0.50 and 1.60 for predicting no change"}}, "known_limit": "Against 12 measured cases on GaN and SiC, ten of this method's conduction edges were within about 0.8 eV, as often high as low. MgO's was about 3 eV too low, and that of an oxide of Al and Ti 1.5 eV too high. So a change in the barrier for electrons between insulators was no better than predicting none.", "caveats": ["By our own rule, a cell is partly crystallised if its cations' strongest Bragg peak is over half a perfect crystal's. Glassy ones have 0.15 to 0.4 of it, and some lie between.", "The hybrid's gaps of these glasses can miss those of real films by about 2 eV either way. Silica's is 9.9 eV against a measured 8.9 (Afanas'ev and Stesmans, 2000), and MgO's barriers on GaN are 2.3 eV for holes and 0.1 for electrons, against a measured 1.2 and 2.8 (Supardan and colleagues, 2019)."], "against_photoemission": "This very pair wasn't compared. In the check's Ta₂O₅ on GaN, the insulator's conduction edge over the channel's valence edge is 0.78 eV above one group's measured value, and the barrier for holes is 0.44 eV above one group's measured value. This design may miss by another amount.", "quench_ps": 13.8, "partly_crystallised": false, "strongest_bragg_peak_of_the_cations": 0.296, "barriers_ev": {"electrons": 0.902, "holes": 1.57}, "r2scan_gap_at_one_k_point_ev": 2.332, "largest_force_left_ev_angstrom": 0.091, "structure_from_learned_potential": {"lattice_angstrom": [[9.567, 5.524, 0.0], [-9.567, 5.524, 0.0], [0.0, 0.0, 46.665]], "sites_fractional": [["Ga", 0.0021, 0.5043, 0.6], ["Ga", 0.1665, 0.8375, 0.6019], ["Ga", 0.9951, 0.9973, 0.6012], ["Ga", 0.1691, 0.3384, 0.6016], ["Ga", 0.3352, 0.6691, 0.6019], ["Ga", 0.3362, 0.1732, 0.6025], ["Ga", 0.5051, 0.504, 0.5985], ["Ga", 0.6636, 0.8348, 0.6003], ["Ga", 0.4993, 0.0028, 0.6008], ["Ga", 0.6704, 0.338, 0.601], ["Ga", 0.8352, 0.6676, 0.6007], ["Ga", 0.8333, 0.1669, 0.6014], ["N", 0.1707, 0.6725, 0.588], ["N", 0.3334, 0.0053, 0.5884], ["N", 0.1643, 0.167, 0.589], ["N", 0.3349, 0.5038, 0.5869], ["N", 0.4984, 0.836, 0.5867], ["N", 0.5029, 0.3345, 0.5867], ["N", 0.6712, 0.6726, 0.587], ["N", 0.8318, 0.0005, 0.5868], ["N", 0.6674, 0.1684, 0.588], ["N", 0.8353, 0.5029, 0.586], ["N", 0.0005, 0.8352, 0.5869], ["N", 0.0009, 0.3345, 0.5882], ["Ga", 0.1677, 0.668, 0.546], ["Ga", 0.3331, 0.0008, 0.5462], ["Ga", 0.1663, 0.1664, 0.5464], ["Ga", 0.3332, 0.5008, 0.5455], ["Ga", 0.4996, 0.8334, 0.5455], ["Ga", 0.5005, 0.3327, 0.5454], ["Ga", 0.668, 0.6679, 0.5454], ["Ga", 0.8333, 0.9999, 0.5455], ["Ga", 0.6669, 0.1669, 0.5459], ["Ga", 0.8334, 0.5004, 0.5452], ["Ga", 0.0001, 0.8334, 0.5456], ["Ga", 0.0001, 0.3332, 0.546], ["N", 0.0, 0.5, 0.5319], ["N", 0.1667, 0.8333, 0.5319], ["N", 0.0, 0.0, 0.5319], ["N", 0.1667, 0.3333, 0.5319], ["N", 0.3333, 0.6667, 0.5319], ["N", 0.3333, 0.1667, 0.5319], ["N", 0.5, 0.5, 0.5319], ["N", 0.6667, 0.8333, 0.5319], ["N", 0.5, 0.0, 0.5319], ["N", 0.6667, 0.3333, 0.5319], ["N", 0.8333, 0.6667, 0.5319], ["N", 0.8333, 0.1667, 0.5319], ["Ga", 0.0, 0.5, 0.4899], ["Ga", 0.1667, 0.8333, 0.4899], ["Ga", 0.0, 0.0, 0.4899], ["Ga", 0.1667, 0.3333, 0.4899], ["Ga", 0.3333, 0.6667, 0.4899], ["Ga", 0.3333, 0.1667, 0.4899], ["Ga", 0.5, 0.5, 0.4899], ["Ga", 0.6667, 0.8333, 0.4899], ["Ga", 0.5, 0.0, 0.4899], ["Ga", 0.6667, 0.3333, 0.4899], ["Ga", 0.8333, 0.6667, 0.4899], ["Ga", 0.8333, 0.1667, 0.4899], ["N", 0.1667, 0.6667, 0.4762], ["N", 0.3333, 1.0, 0.4762], ["N", 0.1667, 0.1667, 0.4762], ["N", 0.3333, 0.5, 0.4762], ["N", 0.5, 0.8333, 0.4762], ["N", 0.5, 0.3333, 0.4762], ["N", 0.6667, 0.6667, 0.4762], ["N", 0.8333, 1.0, 0.4762], ["N", 0.6667, 0.1667, 0.4762], ["N", 0.8333, 0.5, 0.4762], ["N", 0.0, 0.8333, 0.4762], ["N", 1.0, 0.3333, 0.4762], ["Ga", 0.1667, 0.6667, 0.4343], ["Ga", 0.3333, 1.0, 0.4343], ["Ga", 0.1667, 0.1667, 0.4343], ["Ga", 0.3333, 0.5, 0.4343], ["Ga", 0.5, 0.8333, 0.4343], ["Ga", 0.5, 0.3333, 0.4343], ["Ga", 0.6667, 0.6667, 0.4343], ["Ga", 0.8333, 1.0, 0.4343], ["Ga", 0.6667, 0.1667, 0.4343], ["Ga", 0.8333, 0.5, 0.4343], ["Ga", 0.0, 0.8333, 0.4343], ["Ga", 1.0, 0.3333, 0.4343], ["N", 0.0, 0.5, 0.4206], ["N", 0.1667, 0.8333, 0.4206], ["N", 0.0, 0.0, 0.4206], ["N", 0.1667, 0.3333, 0.4206], ["N", 0.3333, 0.6667, 0.4206], ["N", 0.3333, 0.1667, 0.4206], ["N", 0.5, 0.5, 0.4206], ["N", 0.6667, 0.8333, 0.4206], ["N", 0.5, 0.0, 0.4206], ["N", 0.6667, 0.3333, 0.4206], ["N", 0.8333, 0.6667, 0.4206], ["N", 0.8333, 0.1667, 0.4206], ["Ga", 0.0, 0.5, 0.3786], ["Ga", 0.1667, 0.8333, 0.3786], ["Ga", 0.0, 0.0, 0.3786], ["Ga", 0.1667, 0.3333, 0.3786], ["Ga", 0.3333, 0.6667, 0.3786], ["Ga", 0.3333, 0.1667, 0.3786], ["Ga", 0.5, 0.5, 0.3786], ["Ga", 0.6667, 0.8333, 0.3786], ["Ga", 0.5, 0.0, 0.3786], ["Ga", 0.6667, 0.3333, 0.3786], ["Ga", 0.8333, 0.6667, 0.3786], ["Ga", 0.8333, 0.1667, 0.3786], ["N", 0.1667, 0.6667, 0.3649], ["N", 0.3333, 1.0, 0.3649], ["N", 0.1667, 0.1667, 0.3649], ["N", 0.3333, 0.5, 0.3649], ["N", 0.5, 0.8333, 0.3649], ["N", 0.5, 0.3333, 0.3649], ["N", 0.6667, 0.6667, 0.3649], ["N", 0.8333, 1.0, 0.3649], ["N", 0.6667, 0.1667, 0.3649], ["N", 0.8333, 0.5, 0.3649], ["N", 0.0, 0.8333, 0.3649], ["N", 1.0, 0.3333, 0.3649], ["H", 0.3333, 1.0, 0.3431], ["H", 0.1667, 0.1667, 0.3431], ["H", 0.3333, 0.5, 0.3431], ["H", 0.5, 0.8333, 0.3431], ["H", 0.6667, 0.6667, 0.3431], ["H", 0.6667, 0.1667, 0.3431], ["H", 0.8333, 0.5, 0.3431], ["H", 0.0, 0.8333, 0.3431], ["H", 1.0, 0.3333, 0.3431], ["Ga", 0.9954, 0.4984, 0.0001], ["Ga", 0.1644, 0.8362, 0.0028], ["Ga", 0.9969, 0.9994, 0.0002], ["Ga", 0.1581, 0.3289, 0.0008], ["Ga", 0.3276, 0.6671, 0.9985], ["Ga", 0.3299, 0.168, 0.0002], ["Ga", 0.4963, 0.4961, 0.0013], ["Ga", 0.663, 0.8306, 0.996], ["Ga", 0.4949, 0.996, 0.0017], ["Ga", 0.6588, 0.3287, 0.0018], ["Ga", 0.8328, 0.6651, 0.001], ["Ga", 0.8233, 0.1632, 0.9992], ["N", 0.1623, 0.6658, 0.0139], ["N", 0.3325, 0.0037, 0.0149], ["N", 0.1622, 0.1653, 0.0146], ["N", 0.3278, 0.4996, 0.0121], ["N", 0.4983, 0.8282, 0.0129], ["N", 0.4943, 0.3316, 0.0153], ["N", 0.6647, 0.667, 0.0123], ["N", 0.8267, 0.9966, 0.0118], ["N", 0.661, 0.1625, 0.0149], ["N", 0.8278, 0.4966, 0.0139], ["N", 0.9961, 0.8337, 0.0144], ["N", 0.9918, 0.3291, 0.014], ["Ga", 0.1664, 0.6661, 0.0556], ["Ga", 0.334, 0.0015, 0.0562], ["Ga", 0.1664, 0.1664, 0.0558], ["Ga", 0.3323, 0.5002, 0.055], ["Ga", 0.5004, 0.8322, 0.055], ["Ga", 0.499, 0.3326, 0.0563], ["Ga", 0.6667, 0.6677, 0.0549], ["Ga", 0.8319, 0.9994, 0.0546], ["Ga", 0.6665, 0.1661, 0.0561], ["Ga", 0.8329, 0.4995, 0.0557], ["Ga", 0.9996, 0.8339, 0.056], ["Ga", 0.9986, 0.3324, 0.0555], ["N", 0.0, 0.5, 0.0694], ["N", 0.1667, 0.8333, 0.0694], ["N", 0.0, 0.0, 0.0694], ["N", 0.1667, 0.3333, 0.0694], ["N", 0.3333, 0.6667, 0.0694], ["N", 0.3333, 0.1667, 0.0694], ["N", 0.5, 0.5, 0.0694], ["N", 0.6667, 0.8333, 0.0694], ["N", 0.5, 0.0, 0.0694], ["N", 0.6667, 0.3333, 0.0694], ["N", 0.8333, 0.6667, 0.0694], ["N", 0.8333, 0.1667, 0.0694], ["Ga", 0.0, 0.5, 0.1113], ["Ga", 0.1667, 0.8333, 0.1113], ["Ga", 0.0, 0.0, 0.1113], ["Ga", 0.1667, 0.3333, 0.1113], ["Ga", 0.3333, 0.6667, 0.1113], ["Ga", 0.3333, 0.1667, 0.1113], ["Ga", 0.5, 0.5, 0.1113], ["Ga", 0.6667, 0.8333, 0.1113], ["Ga", 0.5, 0.0, 0.1113], ["Ga", 0.6667, 0.3333, 0.1113], ["Ga", 0.8333, 0.6667, 0.1113], ["Ga", 0.8333, 0.1667, 0.1113], ["N", 0.1667, 0.6667, 0.125], ["N", 0.3333, 1.0, 0.125], ["N", 0.1667, 0.1667, 0.125], ["N", 0.3333, 0.5, 0.125], ["N", 0.5, 0.8333, 0.125], ["N", 0.5, 0.3333, 0.125], ["N", 0.6667, 0.6667, 0.125], ["N", 0.8333, 1.0, 0.125], ["N", 0.6667, 0.1667, 0.125], ["N", 0.8333, 0.5, 0.125], ["N", 0.0, 0.8333, 0.125], ["N", 1.0, 0.3333, 0.125], ["Ga", 0.1667, 0.6667, 0.167], ["Ga", 0.3333, 1.0, 0.167], ["Ga", 0.1667, 0.1667, 0.167], ["Ga", 0.3333, 0.5, 0.167], ["Ga", 0.5, 0.8333, 0.167], ["Ga", 0.5, 0.3333, 0.167], ["Ga", 0.6667, 0.6667, 0.167], ["Ga", 0.8333, 1.0, 0.167], ["Ga", 0.6667, 0.1667, 0.167], ["Ga", 0.8333, 0.5, 0.167], ["Ga", 0.0, 0.8333, 0.167], ["Ga", 1.0, 0.3333, 0.167], ["N", 0.0, 0.5, 0.1807], ["N", 0.1667, 0.8333, 0.1807], ["N", 0.0, 0.0, 0.1807], ["N", 0.1667, 0.3333, 0.1807], ["N", 0.3333, 0.6667, 0.1807], ["N", 0.3333, 0.1667, 0.1807], ["N", 0.5, 0.5, 0.1807], ["N", 0.6667, 0.8333, 0.1807], ["N", 0.5, 0.0, 0.1807], ["N", 0.6667, 0.3333, 0.1807], ["N", 0.8333, 0.6667, 0.1807], ["N", 0.8333, 0.1667, 0.1807], ["Ga", 0.0, 0.5, 0.2226], ["Ga", 0.1667, 0.8333, 0.2226], ["Ga", 0.0, 0.0, 0.2226], ["Ga", 0.1667, 0.3333, 0.2226], ["Ga", 0.3333, 0.6667, 0.2226], ["Ga", 0.3333, 0.1667, 0.2226], ["Ga", 0.5, 0.5, 0.2226], ["Ga", 0.6667, 0.8333, 0.2226], ["Ga", 0.5, 0.0, 0.2226], ["Ga", 0.6667, 0.3333, 0.2226], ["Ga", 0.8333, 0.6667, 0.2226], ["Ga", 0.8333, 0.1667, 0.2226], ["N", 0.1667, 0.6667, 0.2363], ["N", 0.3333, 1.0, 0.2363], ["N", 0.1667, 0.1667, 0.2363], ["N", 0.3333, 0.5, 0.2363], ["N", 0.5, 0.8333, 0.2363], ["N", 0.5, 0.3333, 0.2363], ["N", 0.6667, 0.6667, 0.2363], ["N", 0.8333, 1.0, 0.2363], ["N", 0.6667, 0.1667, 0.2363], ["N", 0.8333, 0.5, 0.2363], ["N", 0.0, 0.8333, 0.2363], ["N", 1.0, 0.3333, 0.2363], ["H", 0.3333, 1.0, 0.2582], ["H", 0.1667, 0.1667, 0.2582], ["H", 0.3333, 0.5, 0.2582], ["H", 0.5, 0.8333, 0.2582], ["H", 0.6667, 0.6667, 0.2582], ["H", 0.6667, 0.1667, 0.2582], ["H", 0.8333, 0.5, 0.2582], ["H", 0.0, 0.8333, 0.2582], ["H", 1.0, 0.3333, 0.2582], ["O", 0.7973, 0.7985, 0.6819], ["O", 0.1601, 0.0948, 0.7478], ["O", 0.7135, 0.365, 0.639], ["Ta", 0.0027, 0.8275, 0.6655], ["O", 0.2649, 0.9045, 0.7454], ["Ta", 0.8154, 0.9935, 0.6646], ["O", 0.3058, 0.1854, 0.9611], ["O", 0.1465, 0.8609, 0.6406], ["O", 0.9949, 0.4815, 0.9613], ["O", 0.3056, 0.7547, 0.8967], ["O", 0.9921, 0.2489, 0.852], ["O", 0.5171, 0.5077, 0.6373], ["O", 0.5361, 0.2864, 0.9091], ["O", 0.144, 0.7364, 0.8516], ["O", 0.6559, 0.9498, 0.6869], ["O", 0.1295, 0.9442, 0.8019], ["Zr", 0.6096, 0.1603, 0.937], ["Ta", 0.8586, 0.495, 0.662], ["O", 0.6336, 0.474, 0.861], ["O", 0.4794, 0.5783, 0.8266], ["O", 0.7129, 0.5248, 0.9162], ["O", 0.4872, 0.9905, 0.6409], ["O", 0.3291, 0.5016, 0.8728], ["O", 0.9904, 0.4867, 0.746], ["O", 0.9182, 0.8429, 0.7545], ["O", 0.7747, 0.201, 0.7404], ["O", 0.2596, 0.6581, 0.75], ["O", 0.8131, 0.3723, 0.8519], ["Ta", 0.1134, 0.627, 0.8862], ["O", 0.1195, 0.2985, 0.9616], ["O", 0.091, 0.9774, 0.6935], ["O", 0.8374, 0.135, 0.6402], ["O", 0.9895, 0.5484, 0.8144], ["O", 0.0418, 0.2118, 0.9104], ["Ta", 0.3989, 0.8329, 0.7402], ["O", 0.3524, 0.2225, 0.6407], ["O", 0.7924, 0.1668, 0.9592], ["O", 0.8487, 0.8169, 0.9129], ["O", 0.2093, 0.37, 0.6407], ["O", 0.6981, 0.4844, 0.6882], ["Ta", 0.1209, 0.1464, 0.712], ["O", 0.306, 0.3351, 0.9145], ["O", 0.9438, 0.1045, 0.694], ["O", 0.7943, 0.992, 0.7731], ["O", 0.6144, 0.2888, 0.9641], ["O", 0.0042, 0.517, 0.6387], ["Zr", 0.9659, 0.3247, 0.9382], ["O", 0.6659, 0.8225, 0.9551], ["Ta", 0.1509, 0.1573, 0.9392], ["O", 0.2741, 0.652, 0.8047], ["Ta", 0.9425, 0.3556, 0.8285], ["O", 0.5028, 0.4734, 0.9624], ["O", 0.1955, 0.8697, 0.9642], ["O", 0.3392, 0.0162, 0.8614], ["O", 0.9476, 0.9535, 0.6405], ["O", 0.6058, 0.9271, 0.9034], ["O", 0.5297, 0.6136, 0.9132], ["Ta", 0.7216, 0.7916, 0.7622], ["O", 0.1569, 0.0341, 0.909], ["O", 0.4157, 0.0046, 0.9154], ["O", 0.4695, 0.5453, 0.6878], ["O", 0.6677, 0.6374, 0.7361], ["Ta", 0.4801, 0.9746, 0.8777], ["O", 0.4825, 0.9788, 0.9621], ["O", 0.2092, 0.2166, 0.8608], ["O", 0.0966, 0.464, 0.9056], ["O", 0.858, 0.6618, 0.64], ["Ta", 0.1129, 0.9131, 0.7626], ["O", 0.6448, 0.8484, 0.6398], ["Ta", 0.7085, 0.0969, 0.7739], ["O", 0.5183, 0.9986, 0.7677], ["O", 0.8471, 0.6747, 0.8277], ["Ta", 0.3615, 0.378, 0.6586], ["Ta", 0.9457, 0.337, 0.7234], ["O", 0.3609, 0.6957, 0.6413], ["Ta", 0.6565, 0.6194, 0.6962], ["O", 0.9119, 0.567, 0.8892], ["Ta", 0.1158, 0.5696, 0.7811], ["Ta", 0.0347, 0.7566, 0.8227], ["Ta", 0.3048, 0.8366, 0.9398], ["Ta", 0.1543, 0.3458, 0.8787], ["O", 0.5571, 0.8012, 0.7477], ["O", 0.4747, 0.8533, 0.8485], ["O", 0.0674, 0.7238, 0.7803], ["Zr", 0.3575, 0.6452, 0.842], ["O", 0.871, 0.674, 0.9621], ["O", 0.7765, 0.2121, 0.8057], ["O", 0.1251, 0.4997, 0.8541], ["O", 0.6151, 0.1591, 0.8751], ["O", 0.0117, 0.0141, 0.9607], ["Ta", 0.7139, 0.3793, 0.8847], ["Ta", 0.1905, 0.0445, 0.8701], ["O", 0.8993, 0.3786, 0.6886], ["O", 0.6913, 0.7229, 0.7976], ["Ta", 0.659, 0.6339, 0.8405], ["O", 0.053, 0.3824, 0.7932], ["O", 0.9757, 0.6729, 0.6863], ["Ta", 0.8945, 0.6824, 0.9237], ["O", 0.0968, 0.7409, 0.9186], ["O", 0.7936, 0.3107, 0.9142], ["O", 0.2843, 0.2705, 0.6947], ["O", 0.0923, 0.3021, 0.7273], ["Ta", 0.6636, 0.8013, 0.9156], ["O", 0.0395, 0.8986, 0.8526], ["Ta", 0.4957, 0.4312, 0.925], ["O", 0.3208, 0.6979, 0.959], ["O", 0.6785, 0.7569, 0.868], ["O", 0.395, 0.8323, 0.7], ["Ta", 0.486, 0.8522, 0.6624]]}, "structure_after_r2scan": {"lattice_angstrom": [[9.567, 5.524, 0.0], [-9.567, 5.524, 0.0], [0.0, 0.0, 46.665]], "sites_fractional": [["Ga", 0.0041, 0.5038, 0.5999], ["Ga", 0.168, 0.8368, 0.6017], ["Ga", 0.9968, 0.9963, 0.6013], ["Ga", 0.1712, 0.3376, 0.6019], ["Ga", 0.3371, 0.6689, 0.6019], ["Ga", 0.3381, 0.1726, 0.6021], ["Ga", 0.5066, 0.5032, 0.5988], ["Ga", 0.6658, 0.8345, 0.6002], ["Ga", 0.501, 0.0023, 0.6009], ["Ga", 0.6724, 0.3372, 0.601], ["Ga", 0.8369, 0.6665, 0.6008], ["Ga", 0.8359, 0.1664, 0.6017], ["N", 0.1725, 0.6722, 0.5879], ["N", 0.3351, 0.0045, 0.5884], ["N", 0.1659, 0.1664, 0.589], ["N", 0.3366, 0.5032, 0.5872], ["N", 0.5005, 0.8359, 0.5868], ["N", 0.5053, 0.3343, 0.5867], ["N", 0.6728, 0.6718, 0.5872], ["N", 0.8339, 0.0001, 0.5869], ["N", 0.6697, 0.1676, 0.5882], ["N", 0.8372, 0.5024, 0.5861], ["N", 0.0018, 0.8343, 0.587], ["N", 0.0031, 0.3341, 0.5884], ["Ga", 0.168, 0.668, 0.546], ["Ga", 0.3334, 0.0007, 0.5461], ["Ga", 0.1664, 0.1665, 0.5464], ["Ga", 0.3334, 0.5007, 0.5456], ["Ga", 0.4998, 0.8335, 0.5455], ["Ga", 0.5008, 0.3329, 0.5454], ["Ga", 0.6682, 0.6679, 0.5454], ["Ga", 0.8335, 0.0, 0.5456], ["Ga", 0.6672, 0.1669, 0.546], ["Ga", 0.8335, 0.5004, 0.5452], ["Ga", 0.0001, 0.8334, 0.5456], ["Ga", 0.0004, 0.3331, 0.546], ["N", 0.0, 0.5, 0.5319], ["N", 0.1667, 0.8333, 0.5319], ["N", 0.0, 0.0, 0.5319], ["N", 0.1667, 0.3333, 0.5319], ["N", 0.3333, 0.6667, 0.5319], ["N", 0.3333, 0.1667, 0.5319], ["N", 0.5, 0.5, 0.5319], ["N", 0.6667, 0.8333, 0.5319], ["N", 0.5, 0.0, 0.5319], ["N", 0.6667, 0.3333, 0.5319], ["N", 0.8333, 0.6667, 0.5319], ["N", 0.8333, 0.1667, 0.5319], ["Ga", 0.0, 0.5, 0.4899], ["Ga", 0.1667, 0.8333, 0.4899], ["Ga", 0.0, 0.0, 0.4899], ["Ga", 0.1667, 0.3333, 0.4899], ["Ga", 0.3333, 0.6667, 0.4899], ["Ga", 0.3333, 0.1667, 0.4899], ["Ga", 0.5, 0.5, 0.4899], ["Ga", 0.6667, 0.8333, 0.4899], ["Ga", 0.5, 0.0, 0.4899], ["Ga", 0.6667, 0.3333, 0.4899], ["Ga", 0.8333, 0.6667, 0.4899], ["Ga", 0.8333, 0.1667, 0.4899], ["N", 0.1667, 0.6667, 0.4762], ["N", 0.3333, 1.0, 0.4762], ["N", 0.1667, 0.1667, 0.4762], ["N", 0.3333, 0.5, 0.4762], ["N", 0.5, 0.8333, 0.4762], ["N", 0.5, 0.3333, 0.4762], ["N", 0.6667, 0.6667, 0.4762], ["N", 0.8333, 1.0, 0.4762], ["N", 0.6667, 0.1667, 0.4762], ["N", 0.8333, 0.5, 0.4762], ["N", 0.0, 0.8333, 0.4762], ["N", 1.0, 0.3333, 0.4762], ["Ga", 0.1667, 0.6667, 0.4343], ["Ga", 0.3333, 1.0, 0.4343], ["Ga", 0.1667, 0.1667, 0.4343], ["Ga", 0.3333, 0.5, 0.4343], ["Ga", 0.5, 0.8333, 0.4343], ["Ga", 0.5, 0.3333, 0.4343], ["Ga", 0.6667, 0.6667, 0.4343], ["Ga", 0.8333, 1.0, 0.4343], ["Ga", 0.6667, 0.1667, 0.4343], ["Ga", 0.8333, 0.5, 0.4343], ["Ga", 0.0, 0.8333, 0.4343], ["Ga", 1.0, 0.3333, 0.4343], ["N", 0.0, 0.5, 0.4206], ["N", 0.1667, 0.8333, 0.4206], ["N", 0.0, 0.0, 0.4206], ["N", 0.1667, 0.3333, 0.4206], ["N", 0.3333, 0.6667, 0.4206], ["N", 0.3333, 0.1667, 0.4206], ["N", 0.5, 0.5, 0.4206], ["N", 0.6667, 0.8333, 0.4206], ["N", 0.5, 0.0, 0.4206], ["N", 0.6667, 0.3333, 0.4206], ["N", 0.8333, 0.6667, 0.4206], ["N", 0.8333, 0.1667, 0.4206], ["Ga", 0.0, 0.5, 0.3786], ["Ga", 0.1667, 0.8333, 0.3786], ["Ga", 0.0, 0.0, 0.3786], ["Ga", 0.1667, 0.3333, 0.3786], ["Ga", 0.3333, 0.6667, 0.3786], ["Ga", 0.3333, 0.1667, 0.3786], ["Ga", 0.5, 0.5, 0.3786], ["Ga", 0.6667, 0.8333, 0.3786], ["Ga", 0.5, 0.0, 0.3786], ["Ga", 0.6667, 0.3333, 0.3786], ["Ga", 0.8333, 0.6667, 0.3786], ["Ga", 0.8333, 0.1667, 0.3786], ["N", 0.1667, 0.6667, 0.3649], ["N", 0.3333, 1.0, 0.3649], ["N", 0.1667, 0.1667, 0.3649], ["N", 0.3333, 0.5, 0.3649], ["N", 0.5, 0.8333, 0.3649], ["N", 0.5, 0.3333, 0.3649], ["N", 0.6667, 0.6667, 0.3649], ["N", 0.8333, 1.0, 0.3649], ["N", 0.6667, 0.1667, 0.3649], ["N", 0.8333, 0.5, 0.3649], ["N", 0.0, 0.8333, 0.3649], ["N", 1.0, 0.3333, 0.3649], ["H", 0.3333, 1.0, 0.3431], ["H", 0.1667, 0.1667, 0.3431], ["H", 0.3333, 0.5, 0.3431], ["H", 0.5, 0.8333, 0.3431], ["H", 0.6667, 0.6667, 0.3431], ["H", 0.6667, 0.1667, 0.3431], ["H", 0.8333, 0.5, 0.3431], ["H", 0.0, 0.8333, 0.3431], ["H", 1.0, 0.3333, 0.3431], ["Ga", 0.9966, 0.4978, 0.9999], ["Ga", 0.1658, 0.8355, 0.0024], ["Ga", 0.9984, 0.9991, 0.0002], ["Ga", 0.1595, 0.328, 0.0006], ["Ga", 0.3293, 0.6669, 0.9987], ["Ga", 0.3313, 0.1674, 0.0004], ["Ga", 0.4979, 0.4961, 0.0014], ["Ga", 0.6646, 0.8299, 0.9961], ["Ga", 0.4964, 0.9957, 0.0018], ["Ga", 0.6596, 0.3282, 0.0016], ["Ga", 0.8343, 0.6646, 0.001], ["Ga", 0.8249, 0.163, 0.9993], ["N", 0.1636, 0.6654, 0.0138], ["N", 0.3336, 0.0029, 0.0149], ["N", 0.1637, 0.1649, 0.0147], ["N", 0.3292, 0.499, 0.0121], ["N", 0.5001, 0.8281, 0.013], ["N", 0.4956, 0.3311, 0.0153], ["N", 0.6665, 0.6667, 0.0125], ["N", 0.8283, 0.9963, 0.0119], ["N", 0.6624, 0.1624, 0.0148], ["N", 0.8291, 0.4958, 0.0138], ["N", 0.9979, 0.8335, 0.0144], ["N", 0.9935, 0.3288, 0.014], ["Ga", 0.1664, 0.6661, 0.0556], ["Ga", 0.334, 0.0014, 0.0561], ["Ga", 0.1665, 0.1664, 0.0558], ["Ga", 0.3323, 0.5, 0.055], ["Ga", 0.5006, 0.8322, 0.055], ["Ga", 0.4991, 0.3325, 0.0563], ["Ga", 0.667, 0.6677, 0.055], ["Ga", 0.8321, 0.9994, 0.0546], ["Ga", 0.6666, 0.1661, 0.056], ["Ga", 0.833, 0.4993, 0.0556], ["Ga", 0.9999, 0.8339, 0.056], ["Ga", 0.9987, 0.3324, 0.0555], ["N", 0.0, 0.5, 0.0694], ["N", 0.1667, 0.8333, 0.0694], ["N", 0.0, 0.0, 0.0694], ["N", 0.1667, 0.3333, 0.0694], ["N", 0.3333, 0.6667, 0.0694], ["N", 0.3333, 0.1667, 0.0694], ["N", 0.5, 0.5, 0.0694], ["N", 0.6667, 0.8333, 0.0694], ["N", 0.5, 0.0, 0.0694], ["N", 0.6667, 0.3333, 0.0694], ["N", 0.8333, 0.6667, 0.0694], ["N", 0.8333, 0.1667, 0.0694], ["Ga", 0.0, 0.5, 0.1113], ["Ga", 0.1667, 0.8333, 0.1113], ["Ga", 0.0, 0.0, 0.1113], ["Ga", 0.1667, 0.3333, 0.1113], ["Ga", 0.3333, 0.6667, 0.1113], ["Ga", 0.3333, 0.1667, 0.1113], ["Ga", 0.5, 0.5, 0.1113], ["Ga", 0.6667, 0.8333, 0.1113], ["Ga", 0.5, 0.0, 0.1113], ["Ga", 0.6667, 0.3333, 0.1113], ["Ga", 0.8333, 0.6667, 0.1113], ["Ga", 0.8333, 0.1667, 0.1113], ["N", 0.1667, 0.6667, 0.125], ["N", 0.3333, 1.0, 0.125], ["N", 0.1667, 0.1667, 0.125], ["N", 0.3333, 0.5, 0.125], ["N", 0.5, 0.8333, 0.125], ["N", 0.5, 0.3333, 0.125], ["N", 0.6667, 0.6667, 0.125], ["N", 0.8333, 1.0, 0.125], ["N", 0.6667, 0.1667, 0.125], ["N", 0.8333, 0.5, 0.125], ["N", 0.0, 0.8333, 0.125], ["N", 1.0, 0.3333, 0.125], ["Ga", 0.1667, 0.6667, 0.167], ["Ga", 0.3333, 1.0, 0.167], ["Ga", 0.1667, 0.1667, 0.167], ["Ga", 0.3333, 0.5, 0.167], ["Ga", 0.5, 0.8333, 0.167], ["Ga", 0.5, 0.3333, 0.167], ["Ga", 0.6667, 0.6667, 0.167], ["Ga", 0.8333, 1.0, 0.167], ["Ga", 0.6667, 0.1667, 0.167], ["Ga", 0.8333, 0.5, 0.167], ["Ga", 0.0, 0.8333, 0.167], ["Ga", 1.0, 0.3333, 0.167], ["N", 0.0, 0.5, 0.1807], ["N", 0.1667, 0.8333, 0.1807], ["N", 0.0, 0.0, 0.1807], ["N", 0.1667, 0.3333, 0.1807], ["N", 0.3333, 0.6667, 0.1807], ["N", 0.3333, 0.1667, 0.1807], ["N", 0.5, 0.5, 0.1807], ["N", 0.6667, 0.8333, 0.1807], ["N", 0.5, 0.0, 0.1807], ["N", 0.6667, 0.3333, 0.1807], ["N", 0.8333, 0.6667, 0.1807], ["N", 0.8333, 0.1667, 0.1807], ["Ga", 0.0, 0.5, 0.2226], ["Ga", 0.1667, 0.8333, 0.2226], ["Ga", 0.0, 0.0, 0.2226], ["Ga", 0.1667, 0.3333, 0.2226], ["Ga", 0.3333, 0.6667, 0.2226], ["Ga", 0.3333, 0.1667, 0.2226], ["Ga", 0.5, 0.5, 0.2226], ["Ga", 0.6667, 0.8333, 0.2226], ["Ga", 0.5, 0.0, 0.2226], ["Ga", 0.6667, 0.3333, 0.2226], ["Ga", 0.8333, 0.6667, 0.2226], ["Ga", 0.8333, 0.1667, 0.2226], ["N", 0.1667, 0.6667, 0.2363], ["N", 0.3333, 1.0, 0.2363], ["N", 0.1667, 0.1667, 0.2363], ["N", 0.3333, 0.5, 0.2363], ["N", 0.5, 0.8333, 0.2363], ["N", 0.5, 0.3333, 0.2363], ["N", 0.6667, 0.6667, 0.2363], ["N", 0.8333, 1.0, 0.2363], ["N", 0.6667, 0.1667, 0.2363], ["N", 0.8333, 0.5, 0.2363], ["N", 0.0, 0.8333, 0.2363], ["N", 1.0, 0.3333, 0.2363], ["H", 0.3333, 1.0, 0.2582], ["H", 0.1667, 0.1667, 0.2582], ["H", 0.3333, 0.5, 0.2582], ["H", 0.5, 0.8333, 0.2582], ["H", 0.6667, 0.6667, 0.2582], ["H", 0.6667, 0.1667, 0.2582], ["H", 0.8333, 0.5, 0.2582], ["H", 0.0, 0.8333, 0.2582], ["H", 1.0, 0.3333, 0.2582], ["O", 0.8009, 0.7963, 0.6823], ["O", 0.1662, 0.0929, 0.7481], ["O", 0.7173, 0.3606, 0.6391], ["Ta", 0.0047, 0.8231, 0.6654], ["O", 0.2738, 0.9027, 0.7453], ["Ta", 0.8215, 0.9931, 0.6649], ["O", 0.3103, 0.1839, 0.9613], ["O", 0.1483, 0.8564, 0.6405], ["O", 0.9976, 0.479, 0.9612], ["O", 0.3102, 0.7505, 0.8971], ["O", 0.9977, 0.2469, 0.8517], ["O", 0.5204, 0.5048, 0.6375], ["O", 0.542, 0.2831, 0.9088], ["O", 0.1498, 0.7324, 0.8516], ["O", 0.6619, 0.9507, 0.6868], ["O", 0.1388, 0.9412, 0.8018], ["Zr", 0.6142, 0.1593, 0.9368], ["Ta", 0.862, 0.491, 0.662], ["O", 0.6411, 0.4714, 0.8612], ["O", 0.484, 0.5702, 0.8267], ["O", 0.7198, 0.5199, 0.9168], ["O", 0.492, 0.9901, 0.6411], ["O", 0.3346, 0.4954, 0.8729], ["O", 0.0019, 0.4828, 0.7453], ["O", 0.926, 0.8381, 0.7546], ["O", 0.7914, 0.1958, 0.7406], ["O", 0.2722, 0.6571, 0.7502], ["O", 0.8226, 0.3708, 0.8523], ["Ta", 0.1193, 0.6232, 0.886], ["O", 0.1238, 0.2968, 0.9615], ["O", 0.0931, 0.9723, 0.6935], ["O", 0.8435, 0.1343, 0.6405], ["O", 0.9966, 0.5443, 0.8138], ["O", 0.0471, 0.2084, 0.9105], ["Ta", 0.4098, 0.8321, 0.7399], ["O", 0.3566, 0.2189, 0.6405], ["O", 0.7967, 0.166, 0.9594], ["O", 0.8538, 0.813, 0.9132], ["O", 0.2128, 0.3652, 0.6413], ["O", 0.7, 0.4798, 0.6879], ["Ta", 0.1299, 0.1443, 0.7119], ["O", 0.3126, 0.3324, 0.9153], ["O", 0.9487, 0.103, 0.695], ["O", 0.8001, 0.9837, 0.7747], ["O", 0.6174, 0.2882, 0.9638], ["O", 0.0083, 0.5157, 0.6388], ["Zr", 0.9711, 0.3227, 0.938], ["O", 0.6696, 0.8192, 0.9553], ["Ta", 0.1558, 0.1543, 0.939], ["O", 0.2817, 0.6486, 0.8048], ["Ta", 0.9482, 0.3522, 0.8278], ["O", 0.5098, 0.4752, 0.9628], ["O", 0.1996, 0.8682, 0.964], ["O", 0.3464, 0.0141, 0.8615], ["O", 0.9514, 0.9513, 0.6406], ["O", 0.6118, 0.9233, 0.9033], ["O", 0.5361, 0.6097, 0.9135], ["Ta", 0.7297, 0.786, 0.762], ["O", 0.1634, 0.031, 0.909], ["O", 0.4235, 0.0022, 0.9151], ["O", 0.4726, 0.5419, 0.6882], ["O", 0.6733, 0.6314, 0.736], ["Ta", 0.4874, 0.9726, 0.8774], ["O", 0.4866, 0.9791, 0.9623], ["O", 0.2135, 0.2122, 0.8608], ["O", 0.1019, 0.4596, 0.9055], ["O", 0.8586, 0.6579, 0.6401], ["Ta", 0.1221, 0.9112, 0.7624], ["O", 0.6501, 0.8472, 0.6399], ["Ta", 0.7177, 0.0919, 0.774], ["O", 0.5269, 0.9942, 0.768], ["O", 0.8543, 0.6706, 0.8276], ["Ta", 0.3659, 0.3734, 0.6587], ["Ta", 0.9571, 0.3334, 0.7224], ["O", 0.3653, 0.6946, 0.6412], ["Ta", 0.66, 0.6155, 0.6961], ["O", 0.9187, 0.5648, 0.8896], ["Ta", 0.1248, 0.5671, 0.7804], ["Ta", 0.0417, 0.7527, 0.8223], ["Ta", 0.3095, 0.835, 0.9397], ["Ta", 0.1582, 0.3413, 0.8783], ["O", 0.5692, 0.8018, 0.7466], ["O", 0.4788, 0.8483, 0.8487], ["O", 0.0753, 0.7203, 0.78], ["Zr", 0.3641, 0.6399, 0.8418], ["O", 0.8773, 0.6739, 0.9625], ["O", 0.7844, 0.2091, 0.8056], ["O", 0.1328, 0.4973, 0.854], ["O", 0.6225, 0.157, 0.8748], ["O", 0.0156, 0.0136, 0.9608], ["Ta", 0.721, 0.3774, 0.8846], ["Ta", 0.1962, 0.0407, 0.8699], ["O", 0.9023, 0.375, 0.6885], ["O", 0.6946, 0.7138, 0.7973], ["Ta", 0.6654, 0.6302, 0.8401], ["O", 0.0629, 0.3808, 0.7931], ["O", 0.9783, 0.6688, 0.6863], ["Ta", 0.9011, 0.6793, 0.9241], ["O", 0.1033, 0.7371, 0.9187], ["O", 0.7989, 0.3077, 0.9143], ["O", 0.2962, 0.263, 0.6949], ["O", 0.1089, 0.3055, 0.726], ["Ta", 0.6695, 0.7976, 0.9157], ["O", 0.0465, 0.8944, 0.8525], ["Ta", 0.502, 0.4276, 0.9256], ["O", 0.3256, 0.6977, 0.9592], ["O", 0.6838, 0.7513, 0.8678], ["O", 0.4017, 0.8296, 0.6999], ["Ta", 0.4917, 0.8514, 0.662]]}, "definitions": "The barrier for holes is the channel's valence edge less the insulator's, and that for electrons is the insulator's conduction edge less the channel's. By our own rule, the glass's valence edge passes over one filled level for every 20 anions, which in oxides usually puts it 0.2 to 0.7 eV under the highest, and with nitrogen can put it further. Its conduction edge passes over up to as many empty levels that are spread over fewer than ten atoms.", "run_times": ["r²SCAN and HSE06 on the channel's crystal (4 atoms): 11 s on 16 vCPUs (Intel Xeon).", "melt, quench and vibrations of the glass with PET-MAD, 6 runs (100 atoms): 765 to 1,054 s each on 4 vCPUs (Intel Xeon).", "r²SCAN relaxation of the glass in the DFT code, 6 runs (100 atoms): 142 to 385 s each on 16 vCPUs (AMD EPYC, Intel Xeon).", "levels of the glass in the DFT code, once with HSE06 and twice with dielectric-dependent PBE0, 6 runs (100 atoms): 244 to 753 s each on 16 vCPUs (AMD EPYC, Intel Xeon).", "melt and quench of the insulator on the channel with PET-MAD, 10 runs (277 atoms): 1,345 to 6,900 s each on 16 vCPUs (AMD EPYC).", "r²SCAN relaxation of the stack in the DFT code, 10 runs (367 atoms): 355 to 1,098 s each on 16 vCPUs (AMD EPYC, Intel Xeon)."]}